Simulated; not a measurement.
{"material": "amorphous SiO₂/largely crystalline HfO₂ with an oxide layer of 75% Rb and 25% Ti", "family": "dipole layers between amorphous silica and largely crystalline hafnia", "design": {"dopant": "Ti", "codopant": "Rb", "share": 75}, "added_cations_1e14_per_cm2": {"Rb": 5.44, "Ti": 1.81}, "method": "Learned potentials made this structure. NEP89 quenched the two films, and PET-MAD relaxed them, and then, with every mass set to 25 u, melted the middle of the stack at 5000 K, held it at 3200 K for 4.5 ps, cooled it to 1400 K in 9 ps and then to 100 K, and relaxed it. r²SCAN at 500 eV (PAW, Γ point, dipole correction) then relaxed it for up to 12 steps, towards 0.12 eV/Å. Atoms tagged 0 stayed where the potentials put them, and those tagged 2 moved as one body. The undoped stacks' and crystalline oxides' values were calculated beforehand in the DFT code, with the same PAW files. A threshold shift is the vacuum step of a blank, which is the same stack with a layer of HfO₂, less this stack's.", "check_against_measurements": "This method missed its check: for six elements, differences between mean shifts were 0.32 V off, where 0.25 was allowed and predicting no change gives 0.44. That supports a large change's direction, and not its size. The other quantities are unchecked. No measured shift was compared for Rb. Measured with Ti alone, in other stacks: about +0.25 V for 1 nm of its oxide (Maeng et al., Applied Physics Letters 96, 082905, 2010).", "limits": "There is no silicon channel, gate metal or fixed charge, and the layer was put at the interface by hand. The potentials have no explicit long-range electrostatics. PET-MAD's energies favour large dipoles more than r²SCAN's do, so it probably exaggerates differences between layers. The slab's free faces can set its gap. The melt's height is fixed by an assumed volume for each oxide, which the added thickness mostly repeats.", "note": "This is one small glass. Its step scatters from glass to glass by 0.6 to 1.2 V, depending on the layer, so only the mean of many is a prediction. A state's shares are as the DFT code divides it among the atoms, and another division would give other shares.", "zero_of_the_shifts": "The blank only adds HfO₂ to HfO₂, which should shift nothing, yet its vacuum step lies 0.26 ± 0.05 V from that of the stack with no layer, for an unknown cause. So the zero of these shifts is unsure by about that much, and those from the blank were mostly more negative than the measured ones.", "threshold_shift_of_all_cells_V": {"mean": -1.564, "standard_error": 0.106, "cells": 126, "mean_from_the_stack_with_no_layer": -1.302}, "r2SCAN": {"vacuum_step_hafnia_less_silica_eV": 1.137, "slab_gap_eV": 2.858, "highest_filled_state_shares": {"O": 0.95, "Si": 0.0, "Hf": 0.03, "Rb": 0.01, "Ti": 0.0}, "lowest_empty_state_shares": {"O": 0.65, "Si": 0.32, "Hf": 0.0, "Rb": 0.02, "Ti": 0.0}, "threshold_shift_V": -3.14, "largest_force_left_eV_per_angstrom": 0.117, "dopants": {"Rb": {"effective_coordination_number": 5.31, "oxygen_bond_angstrom": 2.908, "share_of_its_oxygens_on_Si": 0.84, "share_of_its_oxygens_on_Hf": 0.25}, "Ti": {"effective_coordination_number": 4.77, "oxygen_bond_angstrom": 1.904, "share_of_its_oxygens_on_Si": 0.4, "share_of_its_oxygens_on_Hf": 0.6}}, "Si_O_Si_bridges": 42, "oxygens_on_one_Si": 12, "O_O_bonds": 0}, "structure_from_the_learned_potentials": {"cell_angstrom": [10.5, 10.5, 30.0], "elements": "O O Si O Si Si Si O O O O Si O O O O O O O Si O Si O Si O Si Si O O Si O Si O O O O O Si O O Si O Si Si O O Si O O O O Si Si O O O Si O Si O O O O O O O O Si O Si Si O Hf O O Hf O Hf O O Hf O Hf O O O O O Hf Hf O O Hf O O O O Hf O O Hf O O O O O O O Hf Hf O O O O Hf O Hf O Hf Hf O O Hf Hf Hf O O Hf O O Hf O Hf O O O O Hf O Hf O O O O Rb Rb O O Ti O Rb O O Rb O O Ti Rb Rb", "tags": "011100011011011010010101011011011011110001000101111110110001100010011101221111111222212112211211212112111122122121222221122211212222211122112121111111111111111", "positions_angstrom": [[1.367, 3.552, 9.212], [1.6, 4.399, 11.764], [6.902, 4.852, 9.729], [3.993, 5.212, 12.732], [2.68, 0.043, 7.417], [1.785, 3.06, 7.716], [7.221, 2.867, 6.101], [6.286, 9.372, 11.575], [10.38, 7.969, 11.866], [1.906, 1.447, 7.649], [6.992, 1.25, 10.804], [4.706, 9.112, 12.089], [5.672, 4.278, 8.804], [10.235, 7.874, 16.467], [4.751, 8.52, 13.532], [3.459, 10.0, 8.763], [2.349, 3.798, 14.175], [0.466, 3.497, 6.791], [2.461, 7.602, 8.743], [1.384, 2.491, 14.203], [6.526, 1.433, 5.7], [2.407, 0.746, 11.958], [8.234, 2.994, 7.453], [7.39, 10.173, 10.733], [9.153, 5.465, 6.723], [4.812, 4.583, 11.506], [8.988, 2.485, 14.203], [6.089, 9.77, 6.934], [8.969, 10.078, 11.106], [7.054, 2.619, 11.634], [8.081, 5.749, 9.041], [10.468, 9.288, 11.089], [2.389, 1.962, 10.892], [5.876, 3.805, 6.314], [9.817, 3.067, 17.124], [1.065, 10.383, 11.682], [5.985, 5.568, 10.9], [2.262, 3.534, 10.589], [10.291, 7.312, 8.036], [7.688, 7.738, 7.511], [4.943, 3.433, 7.624], [10.436, 2.732, 13.464], [8.811, 6.591, 7.844], [9.366, 3.856, 6.571], [3.839, 0.305, 6.269], [3.921, 8.276, 10.882], [5.399, 0.698, 6.666], [3.735, 4.153, 10.366], [0.038, 5.353, 15.72], [8.338, 5.228, 17.284], [3.844, 0.028, 11.957], [0.771, 6.576, 16.529], [9.328, 4.402, 16.36], [5.242, 8.067, 8.724], [7.726, 3.692, 10.564], [1.667, 6.343, 13.601], [3.756, 8.474, 9.295], [8.5, 3.417, 5.181], [6.584, 8.789, 8.101], [5.608, 3.242, 12.023], [2.212, 7.255, 16.208], [1.533, 9.385, 7.12], [3.312, 3.668, 7.414], [7.314, 9.8, 9.15], [7.918, 2.363, 12.965], [0.505, 9.265, 9.513], [5.182, 1.82, 7.856], [9.632, 8.524, 17.822], [8.565, 3.869, 14.97], [2.364, 5.07, 13.12], [1.046, 8.33, 8.299], [2.228, 1.326, 13.453], [8.326, 9.662, 23.284], [4.828, 0.598, 24.812], [6.498, 1.302, 18.945], [1.399, 0.167, 19.35], [4.743, 6.24, 17.409], [4.845, 5.462, 19.4], [8.479, 9.427, 21.047], [4.714, 9.381, 21.093], [10.033, 2.796, 20.668], [10.073, 5.53, 23.003], [1.321, 4.411, 23.288], [3.076, 0.274, 23.0], [3.074, 5.522, 22.994], [8.367, 6.773, 21.053], [10.076, 0.279, 22.992], [1.291, 1.651, 20.783], [3.111, 2.696, 20.67], [6.575, 6.998, 24.385], [1.323, 0.596, 24.813], [1.149, 2.036, 15.697], [3.591, 7.811, 17.548], [1.321, 3.038, 24.763], [3.059, 6.636, 19.213], [1.328, 9.379, 21.169], [4.82, 3.04, 24.767], [8.188, 5.4, 19.33], [3.073, 2.996, 22.806], [0.883, 6.004, 18.02], [6.507, 2.758, 20.635], [8.322, 5.85, 24.819], [4.688, 9.478, 17.392], [3.144, 1.261, 19.051], [9.988, 1.265, 19.012], [2.973, 9.168, 19.15], [10.074, 8.253, 22.806], [6.574, 8.251, 22.802], [6.604, 7.906, 20.732], [10.075, 7.0, 24.391], [4.825, 5.848, 24.808], [4.799, 6.853, 20.958], [10.076, 3.003, 22.805], [6.591, 9.32, 19.331], [3.076, 6.995, 24.381], [3.075, 8.248, 22.798], [10.076, 1.746, 24.386], [6.576, 0.279, 22.995], [6.576, 1.744, 24.39], [4.828, 10.479, 19.307], [6.47, 4.091, 19.123], [8.326, 0.597, 24.812], [1.325, 9.662, 23.284], [3.075, 1.745, 24.391], [10.0, 7.95, 20.719], [4.796, 4.123, 21.122], [8.324, 8.292, 24.758], [2.998, 7.967, 20.778], [4.824, 8.29, 24.756], [8.327, 3.038, 24.76], [4.824, 4.407, 23.288], [6.576, 5.526, 22.996], [8.325, 4.414, 23.29], [0.174, 8.99, 19.009], [8.998, 7.387, 18.794], [6.543, 6.574, 19.243], [1.327, 8.29, 24.757], [4.826, 9.661, 23.284], [4.841, 1.573, 20.848], [8.126, 0.208, 19.405], [1.327, 5.849, 24.814], [8.274, 1.648, 20.841], [6.57, 3.0, 22.809], [10.154, 4.427, 19.479], [9.628, 5.71, 12.722], [1.674, 8.89, 14.121], [9.06, 1.222, 15.208], [1.076, 0.192, 17.324], [1.449, 5.265, 19.601], [1.416, 4.11, 21.19], [3.597, 2.808, 16.784], [3.009, 4.123, 19.176], [8.771, 9.876, 17.508], [9.756, 1.635, 9.445], [1.17, 6.746, 20.787], [8.233, 4.118, 21.095], [10.265, 1.297, 16.812], [6.644, 9.943, 15.452], [5.725, 6.179, 14.835]]}, "structure_after_r2SCAN": {"cell_angstrom": [10.5, 10.5, 30.0], "elements": "O O Si O Si Si Si O O O O Si O O O O O O O Si O Si O Si O Si Si O O Si O Si O O O O O Si O O Si O Si Si O O Si O O O O Si Si O O O Si O Si O O O O O O O O Si O Si Si O Hf O O Hf O Hf O O Hf O Hf O O O O O Hf Hf O O Hf O O O O Hf O O Hf O O O O O O O Hf Hf O O O O Hf O Hf O Hf Hf O O Hf Hf Hf O O Hf O O Hf O Hf O O O O Hf O Hf O O O O Rb Rb O O Ti O Rb O O Rb O O Ti Rb Rb", "tags": "011100011011011010010101011011011011110001000101111110110001100010011101221111111222212112211211212112111122122121222221122211212222211122112121111111111111111", "positions_angstrom": [[1.367, 3.552, 9.212], [1.554, 4.342, 11.827], [6.882, 4.868, 9.755], [3.946, 5.098, 12.795], [2.68, 0.043, 7.417], [1.785, 3.06, 7.716], [7.221, 2.867, 6.101], [6.169, 9.464, 11.552], [10.391, 7.814, 11.728], [1.906, 1.447, 7.649], [7.07, 1.267, 10.77], [4.62, 9.165, 12.121], [5.672, 4.278, 8.804], [9.331, 8.092, 16.719], [4.667, 8.537, 13.545], [3.459, 10.0, 8.763], [2.254, 3.724, 14.286], [0.466, 3.497, 6.791], [2.461, 7.602, 8.743], [1.196, 2.489, 14.391], [6.526, 1.433, 5.7], [2.236, 0.74, 12.05], [8.234, 2.994, 7.453], [7.353, 10.166, 10.741], [9.153, 5.465, 6.723], [4.769, 4.54, 11.541], [8.734, 2.605, 14.344], [6.089, 9.77, 6.934], [8.915, 9.958, 11.127], [7.043, 2.62, 11.631], [8.081, 5.749, 9.041], [10.424, 9.202, 11.076], [2.238, 1.921, 10.932], [5.876, 3.805, 6.314], [9.605, 3.391, 17.129], [0.948, 10.322, 11.722], [5.921, 5.548, 10.912], [2.207, 3.502, 10.635], [10.291, 7.312, 8.036], [7.688, 7.738, 7.511], [4.943, 3.433, 7.624], [10.24, 2.896, 13.744], [8.811, 6.591, 7.844], [9.366, 3.856, 6.571], [3.839, 0.305, 6.269], [3.876, 8.331, 10.884], [5.399, 0.698, 6.666], [3.691, 4.092, 10.397], [-0.765, 5.72, 15.779], [7.578, 5.147, 17.399], [3.691, 0.053, 12.066], [-0.086, 6.857, 16.744], [8.74, 4.573, 16.467], [5.242, 8.067, 8.724], [7.715, 3.716, 10.583], [1.65, 6.256, 13.708], [3.756, 8.474, 9.295], [8.5, 3.417, 5.181], [6.584, 8.789, 8.101], [5.57, 3.183, 11.978], [1.326, 7.553, 16.388], [1.533, 9.385, 7.12], [3.312, 3.668, 7.414], [7.314, 9.8, 9.15], [7.855, 2.366, 12.981], [0.505, 9.265, 9.513], [5.182, 1.82, 7.856], [8.637, 8.628, 18.069], [8.091, 3.933, 15.041], [2.318, 4.975, 13.209], [1.046, 8.33, 8.299], [1.922, 1.316, 13.519], [7.399, 9.761, 23.503], [3.901, 0.696, 25.03], [5.597, 1.402, 19.141], [0.476, 0.271, 19.63], [3.8, 6.287, 17.621], [3.948, 5.585, 19.654], [7.554, 9.512, 21.272], [3.73, 9.504, 21.322], [9.136, 2.912, 20.86], [9.146, 5.629, 23.222], [0.394, 4.51, 23.507], [2.149, 0.373, 23.218], [2.147, 5.62, 23.212], [7.458, 6.844, 21.259], [9.149, 0.378, 23.21], [0.368, 1.755, 21.042], [2.195, 2.808, 20.894], [5.649, 7.096, 24.604], [0.397, 0.695, 25.031], [0.985, 1.996, 15.88], [2.708, 7.917, 17.786], [0.394, 3.137, 24.981], [2.173, 6.741, 19.461], [0.419, 9.48, 21.38], [3.894, 3.138, 24.985], [7.293, 5.461, 19.496], [2.146, 3.094, 23.025], [0.047, 6.145, 18.162], [5.613, 2.854, 20.841], [7.396, 5.948, 25.037], [3.83, 9.535, 17.609], [2.215, 1.38, 19.295], [9.141, 1.47, 19.124], [2.044, 9.272, 19.355], [9.147, 8.352, 23.024], [5.648, 8.35, 23.02], [5.724, 7.985, 20.965], [9.148, 7.099, 24.609], [3.898, 5.947, 25.026], [3.914, 6.972, 21.181], [9.149, 3.102, 23.023], [5.658, 9.452, 19.636], [2.149, 7.093, 24.6], [2.148, 8.346, 23.016], [9.149, 1.845, 24.605], [5.65, 0.377, 23.213], [5.649, 1.843, 24.608], [3.907, 10.592, 19.565], [5.559, 4.18, 19.299], [7.399, 0.695, 25.031], [0.398, 9.76, 23.502], [2.148, 1.843, 24.609], [9.064, 8.035, 20.958], [3.892, 4.224, 21.329], [7.397, 8.39, 24.977], [2.086, 8.085, 21.003], [3.897, 8.388, 24.974], [7.4, 3.137, 24.979], [3.897, 4.505, 23.506], [5.649, 5.625, 23.215], [7.398, 4.512, 23.509], [-0.922, 9.221, 19.291], [8.156, 7.376, 18.982], [5.662, 6.676, 19.434], [0.4, 8.389, 24.975], [3.899, 9.759, 23.502], [3.942, 1.68, 21.06], [7.233, 0.303, 19.601], [0.4, 5.948, 25.032], [7.394, 1.75, 21.027], [5.643, 3.098, 23.028], [9.259, 4.549, 19.658], [9.536, 5.745, 12.936], [1.733, 8.783, 14.089], [8.762, 1.357, 15.366], [0.287, 0.204, 17.561], [0.549, 5.379, 19.792], [0.496, 4.228, 21.385], [3.216, 3.175, 17.135], [2.094, 4.238, 19.402], [7.643, 9.849, 17.758], [9.769, 1.6, 9.522], [0.239, 6.86, 20.961], [7.318, 4.219, 21.267], [9.895, 1.558, 16.919], [5.797, 10.252, 15.771], [5.468, 6.312, 15.43]]}, "run_times": ["melt and quench of 2 cells with the learned potential PET-MAD, 64 runs (159 atoms): 2,963 to 5,869 s each on 4 vCPUs (AMD EPYC, Intel Xeon).", "r²SCAN relaxation, 126 runs (159 atoms): 98 to 1,283 s each on 16 vCPUs (AMD EPYC, Intel Xeon).", "HSE06 single point, 4 runs (159 atoms): 597 to 708 s each on 16 vCPUs (AMD EPYC)."]}